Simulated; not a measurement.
{"defect": "a dangling bond on Si, backed by three N", "passivant": "Cl", "place": "2.3 Å into the amorphous Si₃N₄ from interface 1, Si₃N₄ under SiO₂", "stack": "SiO₂ on Si₃N₄ (model 2)", "series": ["one dangling bond's passivants (at H101, a dangling bond on Si, backed by three N) in a stack of SiO₂ on Si₃N₄ (model 2), by the passivant"], "model": "The clean cell has 264 atoms and is 11.3 × 11.3 Å in the plane. It repeats 14 Å of amorphous Si₃N₄ and 12 Å of amorphous SiO₂, with no vacuum. The two glasses are one small, fully bonded network, of about 2.8 g/cm³ in the nitride and 2.3 in the oxide. 11% of the nitride's atoms are H, which its band edges and permittivity leave out. The cell is one of 48 networks that were annealed by switching bonds under a model of springs, with 17 H atoms on chosen sorts of site. The learned potential PET-MAD relaxed the lowest, and r²SCAN chose among eight for a low energy, a clean gap and a usual density. The cell was aged until 47 anneals and pushes with PET-MAD proposed nothing that r²SCAN put 0.01 eV lower. r²SCAN then relaxed its atoms and its period. A real interface has many local structures, and this is only one.", "method": "Plane-wave PAW DFT in our DFT code, with waves that fade out about a cutoff of 510 eV and end at 561, the one k-point (¼, ¼, ¼) and 0.01 eV of Gaussian smearing. The meta-GGA r²SCAN and the screened hybrid HSE06 each relaxed all the atoms, at a fixed lattice. The learned potential PET-MAD, which knows no charge, relaxed 12 starts of the bare defect and 40 with the passivant, and proposed their forms. Rough neutral single points, and then the relaxed states' orbitals, suggested which charges could be stable with the Fermi level between about -0.2 and 4.7 eV on HSE06's scale below. No charge past ±4 was tried, nor past ±2 in a cell that differs from the clean one only by an O atom or an added H. r²SCAN relaxed the likeliest forms, and any that were built by rule, with the charge +1, 0 or −1 when bare and 0 with the passivant. In each charge that the passivated one held, it also relaxed any new form among the lowest two that another learned potential found from those forms and 32 or more distortions. For the passivated defect that search had two rounds, whose starts and forms are counted together, repeats included. The second had more and other distortions, and handed up to twice as many forms to r²SCAN. HSE06 relaxed the lowest of them, and further starts. Each charge's lowest state was then solved again with a free spin and a search for lower electronic states. A charge counts only if it stays at the defect, and its periodic images are removed by this study's own solution of Komsa and Pasquarello's model for layered dielectrics. The single points are only of the charges that HSE06 holds. So small a cell can't show a shallow level. A layer's band edges are calculated apart, in the same functional on a k-mesh, and lined up by the potential at its inner atoms. They are the bulk material's, and lack a thin layer's confinement, though a monolayer's are those of the lone sheet. A crystal's have r²SCAN's shift from spin–orbit coupling, which nothing else has, and a glass's lie in the tails of its bands. No energy has vibrations or temperature.", "known_errors": "Against 10 measured activation energies of H₂'s reaction with dangling bonds and of the H's loss, with zero-point terms, HSE06 was 0.35 eV off on average (16% of their size). That missed our marks, but beat predicting no change between like cases. The others' mean misses were: HISS 0.36 eV (17%), r²SCAN 0.39 eV (18%). At the Si and Ge of a channel, its barriers counted from H₂ in the gas were on average 0.33 eV too low (21%), and its energies to free an H atom 0.48 eV too high (18%). Some of the measured barriers count from H₂ dissolved in the oxide, which could move that first error by 0.1 eV (6%) either way. Those are all in Si, SiGe, SiC or SiO₂, and no other material's, passivant's or step's energy was checked. r²SCAN's anharmonic X–H stretches were on average 2.6% from 12 measured ones, some of them on free surfaces. That failed our check, as it did no better between like cases than predicting no change. Against 10 measured levels of dangling bonds at Si and SiC under SiO₂, HSE06 was 0.58 eV off on average (28% of the gap). That failed our check, as it did no better between like cases than predicting no change. On Si its +1/0 levels were on average 0.31 eV too low (28%), and its 0/−1 levels 0.13 eV too high (12%). On SiC those of a C adatom over a second-layer C, which may not be the measured centre, were 2.01 eV too high (62%). Against 46 measured levels of main-group defects in bulk crystals, placed in the middle of such stacks' channels, HSE06 gave a value for 43, and was 0.13 eV off on average (7% of the gap). That missed our marks, but beat predicting no change between like cases. Against 24 measured levels of transition metals placed likewise, HSE06 was 0.18 eV off on average (13% of the gap). That passed our check. Against 9 measured levels in insulators, which are less surely assigned, HSE06 gave a value for 7, and was 0.54 eV off on average (8% of the insulator's calculated gap), mostly too low. That missed our marks, but beat predicting no change between like cases. Against 36 measured valence offsets at insulators, HSE06 was 0.73 eV off on average (36% of their size), mostly too low. That missed our marks, but beat predicting no change between like cases. HSE06's isotropic hyperfine couplings were a median of 22% from 9 measured ones. That missed our marks, but beat predicting no change between like cases. This stack's HSE06 barrier for holes from amorphous Si₃N₄ into amorphous SiO₂, as a mean over its interfaces, is 0.03 eV (1%) over one laboratory's measurement. At the nitride's K centre (a dangling bond on Si with three N behind it), HSE06 had the neutral's spin on that Si, as measured, at 6 of 6 sites, and the measured negative U at 2 of 6 sites (with no value at 1). The mean of its two levels was 1.22 eV too low (27% of the gap). This is no independent check. A 4×4 k-mesh moved r²SCAN's formation energies of seven defects by up to 0.03 eV (about 1%) in a stack on Si that is 12 Å wide, and a Si vacancy's by 0.18 eV (about 5%) in one of 11 Å. The search for forms had one round unless the method says two, and it can miss a lower one, above all in a glass. After one round, a harder search put some charge over 0.1 eV lower in r²SCAN in 18 of 70 random defects, by 0.55 eV on average (19% of those formation energies) and up to 1.3. After two, a third round did so in 8 of 50 others, by 0.47 eV on average (23% of those formation energies) and up to 1.0. A state with fewer than two unpaired electrons had our DFT code's light search for lower electronic states, and its standard one lowered none of 180 such states. In 139 defects, VASP's r²SCAN levels on the same structures differed by 0.02 eV on average (0.8% of the first layer's HSE06 gap). In 73 cases drawn at random, a wider search from another seed found a passivated form over 0.1 eV lower in r²SCAN for 21, by up to 3.44 eV (74% of its binding energy). In 69 cases, VASP's r²SCAN binding energy on the same structures differed by 0.03 eV on average (0.5%).", "notes": ["The stack was built round an H atom at this site, so a larger passivant may have less room than one that was there as the insulator grew.", "In each charge the search preferred forms in which the passivant stays as a cap on that atom. One with other bonds can be lower.", "With the passivant: No other charge was run, as no form had an orbital at the defect that could take one in that range. This cell can't show a shallow level."], "conventions": "Edges, levels and orbitals count from each functional's own valence edge of amorphous Si₃N₄, where that layer comes nearest to the bare defect. A built-in field makes that edge vary with depth, which moves any energy that changes the charge. A binding energy is what it takes to remove the passivant, and a reaction energy is negative where passivation gives energy off. An energy at an edge or at mid-gap has the Fermi level there in amorphous Si₃N₄, and each defect in its lowest held charge. Atoms keep their numbers in the clean stack, added ones follow those, and z runs across the layers. Each near atom is at its periodic image nearest the defect, so a bond may cross the cell's edge. An IAO charge is an atom's charge in our DFT code's intrinsic atomic orbitals.", "band_edges_eV": {"HSE06": {"amorphous Si₃N₄": {"valence": 0.0, "conduction": 4.44}, "amorphous SiO₂": {"valence": -2.75, "conduction": 4.72}}, "HISS": {"amorphous Si₃N₄": {"valence": 0.0, "conduction": 5.27}, "amorphous SiO₂": {"valence": -2.96, "conduction": 5.58}}, "TASK": {"amorphous Si₃N₄": {"valence": 0.0, "conduction": 4.51}, "amorphous SiO₂": {"valence": -2.68, "conduction": 5.82}}, "r²SCAN": {"amorphous Si₃N₄": {"valence": 0.0, "conduction": 3.55}, "amorphous SiO₂": {"valence": -2.52, "conduction": 3.84}}}, "binding_energy_eV": {"against a free Cl atom": {"with both in charge 0": {"HSE06": 4.19, "HISS": 4.3, "r²SCAN": 4.35}, "at the valence edge": {"HSE06": 2.8, "HISS": 2.48, "r²SCAN": 3.68}, "at mid-gap": {"HSE06": 4.19, "HISS": 4.3, "r²SCAN": 4.35}, "at the conduction edge": {"HSE06": 2.43, "HISS": 2.36, "r²SCAN": 2.92}}}, "reaction_energy_at_mid-gap_eV": {"exchanging atoms with Cl₂ molecules": {"HSE06": -2.89, "HISS": -3.1, "r²SCAN": -3.06}, "from HCl, giving off 1/2 H₂": {"HSE06": -1.91, "HISS": -2.08, "r²SCAN": -2.09}}, "effect on the gap of amorphous Si₃N₄": {"bare, it has a deep level in the gap; with the passivant, it is neutral across the gap": ["HSE06", "HISS", "r²SCAN"]}, "lowest_held_charges_as_the_Fermi_level_rises_through_that_gap": {"bare": {"HSE06": ["+1", "0", "−1"], "HISS": ["+1", "0", "−1"], "TASK": ["+1", "0", "−1"], "r²SCAN": ["+1", "0", "−1"]}, "passivated": {"HSE06": ["0"], "HISS": ["0"], "r²SCAN": ["0"]}}, "charge_transition_levels_eV": {"bare": {"+1/0": {"HSE06": 1.39, "HISS": 1.82, "TASK": 0.89, "r²SCAN": 0.67}, "0/−1": {"HSE06": 2.69, "HISS": 3.33, "TASK": 2.51, "r²SCAN": 2.12}}, "passivated": "No deep level was found."}, "agreement_of_the_functionals": {"spread_of_the_binding_energy_at_mid-gap": "0.16 eV, or 4% of HSE06's binding energy", "all_give_the_reaction_with_the_elements_one_sign": true, "all_give_one_effect_on_the_gap": true}, "bare_at_mid-gap_in_HSE06": [{"charge": "0", "net_spin_moment_mu_B": 1, "atoms": [{"atom": "Si100", "bonds_angstrom": {"N30": 1.714, "N32": 1.779, "N62": 1.78}, "bond_angles_degrees": [97.9, 101.7, 113.3], "iao_charge": 1.12, "iao_charge_in_the_clean_stack": 1.27}], "largest_move_of_a_host_atom_angstrom": {"within 5 Å": 0.03, "beyond": 0.01}, "hirshfeld_spins": {"Si100": 0.63}, "hyperfine_couplings_MHz": [{"atom": "Si100", "isotope": "Si-29", "isotropic": -1200.6, "principal_values": [-1326.8, -1137.8, -1137.2]}, {"atom": "O219", "isotope": "O-17", "isotropic": -30.7, "principal_values": [-45.0, -23.6, -23.6]}, {"atom": "N32", "isotope": "N-14", "isotropic": 21.5, "principal_values": [18.6, 18.7, 27.2]}, {"atom": "N62", "isotope": "N-14", "isotropic": 21.3, "principal_values": [18.4, 18.6, 26.9]}], "localised_orbitals": [{"eV": 0.47, "spin": "up", "filling": 1.0, "share_on_the_near_atoms": 0.92, "largest_shares": {"Si100": 0.54}}, {"eV": 3.54, "spin": "down", "filling": 0.0, "share_on_the_near_atoms": 0.91, "largest_shares": {"Si100": 0.55}}], "included_correction_for_periodic_images_eV": 0.0}], "passivated_in_HSE06": [{"charge": "0", "net_spin_moment_mu_B": 0, "atoms": [{"atom": "Cl265", "bonds_angstrom": {"Si100": 2.028}, "iao_charge": -0.25}, {"atom": "Si100", "bonds_angstrom": {"N30": 1.694, "N62": 1.74, "N32": 1.752, "Cl265": 2.028}, "bond_angles_degrees": [100.6, 102.9, 106.5, 110.5, 114.6, 119.9], "iao_charge": 1.39, "iao_charge_in_the_clean_stack": 1.27}], "new_bonds_angstrom": {"Si100–Cl265": 2.03}, "largest_move_of_a_host_atom_angstrom": {"within 5 Å": 0.22, "beyond": 0.05}, "included_correction_for_periodic_images_eV": 0.0, "near_atoms_angstrom": {"Cl265": [-0.74, -0.23, -0.65], "Si100": [0.74, 0.23, 0.65], "N62": [2.23, -0.31, -0.08], "N30": [1.0, 1.9, 0.69], "O219": [0.54, -2.17, 0.92], "N32": [0.57, -0.18, 2.35], "Si124": [2.1, -1.92, 0.36], "H97": [0.15, 2.66, -1.17], "N3": [-1.85, 2.34, 0.4], "H85": [1.47, 0.94, -2.53], "Si188": [-0.31, 2.94, 0.98], "Si158": [0.25, -1.86, 2.54], "H83": [-2.99, -1.53, -0.5], "Si134": [2.55, 2.22, 1.27], "Si149": [3.76, 0.42, -0.57], "N76": [-3.11, 1.03, -2.07], "Si163": [1.59, 0.63, 3.52], "H77": [-3.61, 0.16, -1.89], "N82": [-3.89, -1.12, -0.7]}}], "higher_forms_with_the_passivant": {"charge 0": {"r²SCAN": [{"eV_higher": 0.84, "net_spin_moment_mu_B": 0, "new_bonds_angstrom": {"N67–Si124": 1.88, "Si100–O219": 1.78, "Si100–Cl265": 2.11}, "broken_bonds_angstrom": {"Si124–O219": 3.04}}]}}, "run_times": ["r²SCAN relaxation in our DFT code, 11 runs (263 to 264 atoms): 46 to 186 s each on 16 vCPUs (AMD EPYC, Intel Xeon).", "search of the defect's forms with the learned potential PET-MAD, 3 runs (263 to 264 atoms): 167 to 674 s each on 16 vCPUs (AMD EPYC, Intel Xeon).", "r²SCAN single point with a search for lower states in our DFT code, 5 runs (263 to 264 atoms): 84 to 254 s each on 16 vCPUs (AMD EPYC, Intel Xeon).", "r²SCAN rough single points on the proposed forms in our DFT code, 2 runs (263 to 264 atoms): 64 to 88 s each on 16 vCPUs (AMD EPYC, Intel Xeon).", "HSE06 relaxation in our DFT code, 4 runs (263 to 264 atoms): 16 to 22 s each on one H200.", "HSE06 single point with a search for lower states in our DFT code, 2 runs (264 atoms): 30 to 33 s each on one H100.", "HSE06 single point with a search for lower states in our DFT code, 3 runs (263 atoms): 28 to 47 s each on one H200.", "HISS single point with a search for lower states in our DFT code, 4 runs (263 to 264 atoms): 40 to 77 s each on one H200.", "TASK single point with a search for lower states in our DFT code, 4 runs (263 to 264 atoms): 91 to 308 s each on 16 vCPUs (AMD EPYC, Intel Xeon).", "relaxations with a learned potential, and not DFT, 2 runs (264 atoms): 4 to 6 s each on one shared H100.", "HSE06 relaxation in our DFT code (264 atoms): 14 s on one H100.", "HISS single point with a search for lower states in our DFT code (264 atoms): 44 s on one H100."]}